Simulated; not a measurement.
{"formula": "PrCrO4", "space_group": "I4_1/amd", "property": "refractive index and optical absorption", "method": {"name": "r²SCAN+U by independent particles, moved to HSE06's gap, without excitons, local fields, phonons or spin–orbit coupling", "program": "our DFT code", "known_error": "We have no test on magnets or with 4f electrons held in the core, and in our tests on 54 other crystals with direct gaps over 1.2 eV, it missed the refractive index measured below the gap by 3% on average."}, "notes": ["HSE06 can hold up moments and open a false gap in a compound that is really a metal, as many with one d electron or a mixed valence are.", "The onsets share the error of HSE06's gap. In our tests on 44 magnetic insulators of 3d metals, HSE06 missed the measured gap, mostly an edge of absorption, by 0.7 eV on average, and was usually too wide.", "Coordinates of k are in the reciprocal axes of the conventional cell.", "The remaining notes are on the crystal's structure and ground state.", "Pr is calculated as trivalent, with its 4f electrons held in the core, so their moment and levels are left out. Its PAW file is pslibrary's, regenerated with an added f projector that was set by agreement with VASP.", "r²SCAN+U can choose the wrong magnetic order, or give one to a crystal that really has none."], "caution": "Some of these results are doubtful; see the notes after them.", "values": {"refractive_index_at_long_wavelengths": 2.02, "electronic_permittivity": 4.08, "refractive_index_at_589_nm": 2.09, "refractive_index_at_589_nm_by_polarisation": {"across c": 2.05, "along c": 2.17}, "birefringence_at_long_wavelengths": 0.136, "birefringence_at_589_nm": 0.122, "abbe_number": null, "onset_of_direct_absorption_at_1_per_μm_eV": 2.35, "onset_above_band_gap_eV": 0.13, "onset_of_direct_absorption_at_10_per_μm_eV": 4.25, "direct_absorption_at_589_nm_per_μm": 0, "efficiency_of_an_ideal_solar_cell_0.5_μm_thick_by_direct_absorption_percent": 7.3}, "structure": {"origin_choice": 2, "cell": {"a": 7.38, "c": 6.451}, "sites": [["Pr", "4a", 0, 0.75, 0.125], ["Cr", "4b", 0, 0.25, 0.375], ["O", "16h", 0, 0.074, 0.2056]], "relaxed_in": "r²SCAN+U (U = 1 eV on Cr)", "starting_structure": "a measured one from the Crystallography Open Database"}, "ground_state": {"method": "r²SCAN+U", "program": "our DFT code", "energy_above_hull_meV_per_atom": 1, "magnetic_order_without_4f_moments": "antiferromagnetic"}, "notes_on_the_results": {"notes": ["Every transition is moved up by 1.75 eV, which makes the least direct gap 2.22 eV, as in HSE06. That is also its band gap. The spectrum's run in our DFT code moved the transitions up by 1.56 eV, and our own script moved them from there to HSE06's direct gap, keeping their dipoles and finding the change in ε₁ by the Kramers–Kronig relation.", "The transition across r²SCAN+U's least direct gap, at the zone-boundary point k = (1, 0, 0), is forbidden or nearly so: its Kane energy 2|p|²/m is under 0.01 eV. No transition at that point up to 3.0 eV higher has a mean Kane energy of 1 eV.", "Some polarisation reaches 1 per μm at 2.30 eV, and at 2.49 eV all of them do, a spread of 0.20 eV. By axis, it is first reached at 2.30 eV across c and 2.49 eV along c.", "Up to 9 eV, the mean ε₂, smoothed, has 6 peaks, of which the lowest in energy and the most prominent are 0.23 at 2.5 eV, 2.0 at 4.8 eV, 5.6 at 7.1 eV and 5.9 at 8.1 eV.", "The mean index rises by 0.0193 from 656 to 486 nm, for an Abbe number of 56.7, which doesn't count, since the crystal absorbs at or near those wavelengths.", "The mean indices, the absorption, its onsets and the efficiency are from n and k averaged over the three principal polarisations, whose permittivities are the eigenvalues of the complex tensor. The electronic permittivity is the mean of those eigenvalues in the static limit, and so needn't be the mean index squared.", "Sunlight (AM1.5G) offers 10.3 mA/cm² above the band gap of 2.22 eV, of which a film 500 nm thick on a mirror, with no reflection at its front, absorbs 4.2. With only the radiative loss of a perfect absorber with that gap, a film's efficiency would be 7.3%. That is as uncertain as the absorption near the edge.", "The shift exceeds the gap that it corrects, so the strength of the absorption near the edge is uncertain. Where that absorption is strong, the index is uncertain too, even at long wavelengths. In a magnet one shift for all transitions is crude, and those within an ion's own shell, which colour many such crystals, are missing. The 4f electrons of Pr are held in the core, so every transition from or to them is missing, and the real crystal can absorb light below these onsets.", "The remaining notes are on the crystal's structure and ground state.", "In our tests on oxides of tetravalent or pentavalent Cr, so narrow a gap in r²SCAN with a U was typically a quarter of HSE06's. So it may be several times too narrow, though the only one that we could set against measurement was too wide."]}, "run_times": {"this_property": ["Our DFT code, HSE06 single point with band energies, 2 runs (12 atoms, 45 k-points, bands at 5 k-points, spin-polarised): 9.5 to 12 min each on 16 vCPUs.", "Our DFT code, PBEsol+U single point, 2 runs (12 atoms, 3×3×3 k-mesh, spin-polarised): 6 s each on 16 vCPUs (Intel Xeon).", "Our DFT code, PBEsol+U search for the lowest filling of the orbitals (12 atoms, 3×3×3 k-mesh, spin-polarised, light settings): 39 s on 16 vCPUs (Intel Xeon).", "Our DFT code, r²SCAN+U single point with independent-particle optics, 2 runs (12 atoms, 6×6×6 k-mesh, spin-polarised): 37 s (1 k-point for the optics, 35 empty bands) and 6.0 min (58 empty bands) on 4 vCPUs (AMD EPYC).", "Together these used 6.3 vCPU-hours.", "Of these, the runs added for a hybrid functional (methods run: HSE06, PBEsol+U) used 5.9 vCPU-hours.", "Of these, the runs added for an absorption spectrum (methods run: r²SCAN+U) used 26 vCPU-minutes.", "A calculation may also rest on runs that weren't added for it."]}}